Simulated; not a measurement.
{"formula": "Al5As3S3", "space_group": "Pmm2", "property": "point defect", "of": {"defect": "Al vacancy", "site": ["Al", "1a", 0, 0, 0]}, "method": {"name": "HSE06 supercell at one k-point, with the atoms held where r²SCAN left them after a search in PBEsol, and corrected for its size", "program": "VASP 6.6.1, with our DFT code for the band gap and the permittivities, our DFT code for the search for higher spins, and pydefect 0.10.1 for the correction"}, "notes": ["At a charge of −1 or above, the vacancy's holes can bond the anions around it in many ways. So further starting structures brought those anions together, or moved one towards the empty site. The most promising new structures, if any, were also relaxed in r²SCAN, and count where it finds them clearly lower. A still lower one isn't ruled out.", "The remaining notes are on the crystal's structure and ground state.", "The gap in r²SCAN is typically 20 to 30% too narrow, by our tests."], "caution": "Some of these results are doubtful; see the notes after them.", "values": {"host_band_gap_eV": 2.31, "stable_charges": [1, -1, -2, -3], "further_charges_may_be_stable": true, "transition_levels": [{"charges": "+1/-1", "above_valence_band_eV": 0.9, "below_conduction_band_eV": 1.41}, {"charges": "-1/-2", "above_valence_band_eV": 1.07, "below_conduction_band_eV": 1.23}, {"charges": "-2/-3", "above_valence_band_eV": 1.74, "below_conduction_band_eV": 0.57}]}, "structure": {"cell": {"a": 3.878, "b": 11.617, "c": 5.583}, "sites": [["Al", "1a", 0, 0, 0], ["Al", "2g", 0, 0.3462, 0.0311], ["Al", "2h", 0.5, 0.1755, 0.5045], ["As", "1c", 0.5, 0, 0.2621], ["As", "2g", 0, 0.178, 0.7641], ["S", "1b", 0, 0.5, 0.8066], ["S", "2h", 0.5, 0.3367, 0.2687]], "relaxed_in": "r²SCAN", "starting_structure": "a calculated one, made by putting other elements into a structure from the Materials Project or the Crystallography Open Database and relaxing it with the learned potential PET-OMat"}, "ground_state": {"method": "r²SCAN", "program": "our DFT code", "energy_above_hull_meV_per_atom": 25, "magnetic_order": "none"}, "notes_on_the_results": {"notes": ["Charges from +1 to −3 were calculated, in a supercell of 55 atoms whose images lie 9.6 Å apart. There, at one mean-value k-point, away from Γ, VASP relaxed 30 defect structures with PBEsol, and then, with r²SCAN, the best at each charge that the defect held. A relaxation stops, often at its first step in the second functional, once it is predicted to gain under 4 meV more in the first or 8 meV in the second, and that gain is counted. One that runs out of steps may have up to 50 meV left. The size correction (after Kumagai and Oba) uses a static permittivity of 8.0 to 9.6 by axis. Of three sites it is on the one that is lowest at a charge of −3, by 0.09 and 0.86 eV in PBEsol. Its other charges were started only there, and on another site its levels may differ.", "VASP then ran HSE06 on five of the defect's structures and on the perfect cell, with the atoms held. Those are the states that were stable in r²SCAN or might become so, and the hybrid hasn't tested any other charge. The valence-band top is the perfect cell's highest level, moved by r²SCAN's step from its k-point to the true top, and the gap of 2.3 eV is HSE06's by our DFT code.", "A hybrid can put a charge's structures and spins in another order than r²SCAN does, and tends to favour bonds between anions. So any other one that r²SCAN had relaxed was to be repeated too, if by r²SCAN's differences of energy it would come within 0.2 eV of being stable in HSE06, or within 0.8 eV where it has more such bonds than r²SCAN's choice. That added three runs, at a charge of 0 and −1, but none of them changes the stable states.", "As the Fermi level rises through the gap, the defect's charge goes from +1 to −1, then −2, then −3. (+1/−1) lies 0.90 eV above the valence-band top and 1.41 eV below the conduction-band bottom. It takes more than one electron at once (negative U), and there the charge 0 lies 0.31 eV higher. (−1/−2) lies 1.07 eV above the valence-band top and 1.23 eV below the conduction-band bottom. (−2/−3) lies 1.74 eV above the valence-band top and 0.57 eV below the conduction-band bottom.", "Counting from the valence-band top, the study from r²SCAN's energies, in the same gap, has (+1/−1) at 0.75 eV; (−1/−2) at 1.10 eV; (−2/−3) at 1.79 eV. Not all of that study's levels are settled.", "At a charge of −3, its 4 nearest As (at first 2.44 Å away) move about 0.2 Å inwards. At a charge of −2, with one unpaired electron and 64% of the atoms' spin on two As, its 4 nearest As (at first 2.44 Å away) move about 0.2 Å inwards. At a charge of −1, its 4 nearest As (at first 2.44 Å away) move about 0.25 Å inwards. At a charge of +1, one As atom nearby moves 2.4 Å, into the empty site, and then has 3 As at 2.46 to 2.49 Å.", "Where a closed shell's last filled and first empty orbitals lay close in energy and were at least partly localised, our DFT code relaxed it in r²SCAN both without spin and as a triplet. For the charge of −1, where they lay 0.37 eV apart, the triplet lies 0.06 eV higher than the closed shell. So the spin at −1 is unsure in r²SCAN. Our DFT code then ran HSE06 on both spins, each held at its own structure in r²SCAN. In HSE06 the triplet at −1 is 0.08 eV higher than the closed shell. That is too near for HSE06 to settle the spin. No state with opposed spins and no net moment was sought.", "No charge more positive than +1 was calculated, though one was stable low in the gap for most such vacancies that we took further, so a level may be missing. At a charge of +1 it has in effect become As on Al's site beside a vacancy of As. No barrier to that change was calculated, so a plain vacancy may persist, with other levels. Only the nearest neighbours are listed, so longer bonds may be left out."], "on_the_method": {"known_error": "This sort of defect wasn't checked systematically, but donors' levels deeper than 0.1 eV were 0.3 eV from measured ones on average, and anion vacancies' 0.5 eV."}}, "run_times": {"this_property": ["Our DFT code, r²SCAN single point (11 atoms, 32 k-points): 7 s on 4 vCPUs (AMD EPYC).", "Our DFT code, HSE06 single point with band energies (11 atoms, 32 k-points, bands at 4 k-points): 83 s on 16 vCPUs (AMD EPYC).", "Our DFT code, r²SCAN single point with band energies (11 atoms, 72 k-points, bands at 4 k-points): 14 s on 4 vCPUs (AMD EPYC).", "Our DFT code, r²SCAN DFPT Γ-point phonons, permittivity and Born charges with their ground state (11 atoms, 64 k-points, further k-points of its own for the field's response): 47 s on 16 vCPUs (AMD EPYC).", "pydefect, finite-size charge corrections, 41 runs: 2 to 4 s each on 4 vCPUs, summing to 97 s.", "Our DFT code, r²SCAN relaxation of a supercell's atoms, to compare its spins, 2 runs (54 atoms, 1 k-point): 84 s (3 steps) and 7.1 min (spin-polarised, 7 steps) on 4 vCPUs (Intel Xeon).", "Our DFT code, HSE06 single point of a supercell, to compare its spins, 2 runs (54 atoms, 1 k-point): 55 s and 1.8 min (spin-polarised) on 4 vCPUs (Intel Xeon).", "Its runs, timed or not, include those on the perfect crystal, and the semilocal search for the defect's structures."]}}